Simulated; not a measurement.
{"formula": "WB", "space_group": "I4_1/amd", "property": "formation and cohesive energy", "units": {"formation energy": "eV per atom", "cohesive energy": "eV per atom"}, "notes": ["The measured volume is a single paper's, mostly at room temperature, and other papers' can differ from it by 1 or 2%.", "These energies are for 0 K, without zero-point motion, and without spin–orbit coupling unless their method names it.", "The starting structure is a measured one from the Crystallography Open Database, with 8 atoms in the primitive cell.", "A method without structure_from relaxed the crystal itself. Its time sums all of its runs on this crystal, with any search of magnetic orders. A method with structure_from starts from that ground state, whose runs its time leaves out, and so does one with relaxed_again_from, which then relaxes the crystal by its own method. Runs on elements and free atoms, which many crystals share, are mostly left out too. Machines differ, so like runs' times can differ severalfold. K-points are counted before symmetry."], "calculated": {"the local density approximation": [{"method": "LDA", "program": "our DFT code", "notes": ["Its PAW files were made for PBE, and in tests two programs' LDA formation energies typically differed by 0.01 eV per atom, and by 0.02 in oxides."], "values": {"formation energy": -0.423}, "volume_above_measured_percent": -1.8, "vCPU_hours": 0.07, "longest_run": "Our DFT code, LDA relaxation (8 atoms, 576 k-points, 7 steps): 13 s on 4 vCPUs (Intel Xeon)"}], "GGAs": [{"method": "AM05", "program": "VASP 6.6.1", "values": {"formation energy": -0.454}, "volume_above_measured_percent": -0.7}, {"method": "BLYP", "program": "our DFT code", "values": {"formation energy": -0.205}, "volume_above_measured_percent": 5.4, "vCPU_hours": 0.081, "longest_run": "Our DFT code, BLYP single point with band energies (8 atoms, 576 k-points, bands at 255 k-points): 17 s on 4 vCPUs (Intel Xeon)"}, {"method": "PBE", "program": "our DFT code", "values": {"formation energy": -0.372}, "volume_above_measured_percent": 2.1, "vCPU_hours": 0.073, "longest_run": "Our DFT code, PBE single point with band energies (8 atoms, 675 k-points, bands at 255 k-points): 17 s on 4 vCPUs (Intel Xeon)"}, {"method": "PBEsol", "program": "our DFT code", "values": {"formation energy": -0.428}, "volume_above_measured_percent": -0.1, "vCPU_hours": 0.073, "longest_run": "Our DFT code, PBEsol single point with band energies (8 atoms, 675 k-points, bands at 255 k-points): 16 s on 4 vCPUs (Intel Xeon)"}, {"method": "revPBE", "program": "our DFT code", "values": {"formation energy": -0.365}, "volume_above_measured_percent": 3.0, "vCPU_hours": 0.077, "longest_run": "Our DFT code, revPBE single point with band energies (8 atoms, 675 k-points, bands at 255 k-points): 17 s on 4 vCPUs (Intel Xeon)"}, {"method": "RPBE", "program": "our DFT code", "values": {"formation energy": -0.361}, "volume_above_measured_percent": 3.4, "vCPU_hours": 0.077, "longest_run": "Our DFT code, RPBE single point with band energies (8 atoms, 675 k-points, bands at 255 k-points): 17 s on 4 vCPUs (Intel Xeon)"}], "GGAs with dispersion forces": [{"method": "BEEF-vdW", "program": "VASP 6.6.1", "values": {"formation energy": -0.372}, "volume_above_measured_percent": 2.2}, {"method": "optB86b-vdW", "program": "VASP 6.6.1", "values": {"formation energy": -0.368}, "volume_above_measured_percent": 1.3}, {"method": "optB88-vdW", "program": "VASP 6.6.1", "values": {"formation energy": -0.302}, "volume_above_measured_percent": 2.5}, {"method": "PBE+D3", "program": "our DFT code", "values": {"formation energy": -0.427}, "volume_above_measured_percent": -0.2, "vCPU_hours": 0.079, "longest_run": "Our DFT code, PBE+D3 single point with band energies (8 atoms, 675 k-points, bands at 255 k-points): 17 s on 4 vCPUs (Intel Xeon)"}, {"method": "rev-vdW-DF2", "program": "VASP 6.6.1", "values": {"formation energy": -0.364}, "volume_above_measured_percent": 1.3}, {"method": "revPBE+D3", "program": "our DFT code", "values": {"formation energy": -0.475}, "volume_above_measured_percent": -1.3, "vCPU_hours": 0.08, "longest_run": "Our DFT code, revPBE+D3 single point with band energies (8 atoms, 675 k-points, bands at 255 k-points): 16 s on 4 vCPUs (Intel Xeon)"}, {"method": "rVV10", "program": "VASP 6.6.1", "values": {"formation energy": -0.304}, "volume_above_measured_percent": 3.6}, {"method": "vdW-DF-cx", "program": "VASP 6.6.1", "values": {"formation energy": -0.4}, "volume_above_measured_percent": 0.7}, {"method": "vdW-DF2", "program": "VASP 6.6.1", "values": {"formation energy": -0.162}, "volume_above_measured_percent": 6.7}, {"method": "vdW-DF3-opt2", "program": "VASP 6.6.1", "values": {"formation energy": -0.367}, "volume_above_measured_percent": 1.1}], "meta-GGAs": [{"method": "LAK", "program": "VASP 6.6.1", "values": {"formation energy": -0.315}, "volume_above_measured_percent": 2.5}, {"method": "MS2", "program": "VASP 6.6.1", "values": {"formation energy": -0.29}, "volume_above_measured_percent": -0.4}, {"method": "revTPSS", "program": "VASP 6.6.1", "notes": ["In our tests this functional took one or more elements, which it isn't run on, to energies that seem too low by over 0.1 eV per atom. A compound could do the same."], "values": {"formation energy": -0.451}, "volume_above_measured_percent": -0.3}, {"method": "r²SCAN", "program": "our DFT code", "values": {"formation energy": -0.379, "cohesive energy": 7.46}, "volume_above_measured_percent": 0.7, "vCPU_hours": 0.072, "longest_run": "Our DFT code, r²SCAN single point with band energies (8 atoms, 675 k-points, bands at 255 k-points): 11 s on 4 vCPUs (AMD EPYC)"}, {"method": "r²SCAN", "program": "VASP 6.6.1", "values": {"formation energy": -0.378, "cohesive energy": 7.45}, "volume_above_measured_percent": 0.6}, {"method": "r²SCAN+D3", "program": "our DFT code", "values": {"formation energy": -0.405}, "volume_above_measured_percent": -0.3, "vCPU_hours": 0.092, "longest_run": "Our DFT code, r²SCAN+D3 single point with band energies (8 atoms, 675 k-points, bands at 255 k-points): 18 s on 4 vCPUs (Intel Xeon)"}, {"method": "r²SCAN+D4", "program": "our DFT code", "values": {"formation energy": -0.407}, "volume_above_measured_percent": 0.0, "vCPU_hours": 0.093, "longest_run": "Our DFT code, r²SCAN+D4 single point with band energies (8 atoms, 675 k-points, bands at 255 k-points): 20 s on 4 vCPUs (Intel Xeon)"}, {"method": "r²SCAN+rVV10", "program": "our DFT code", "values": {"formation energy": -0.391, "cohesive energy": 7.74}, "volume_above_measured_percent": 0.2, "vCPU_hours": 0.12, "longest_run": "Our DFT code, r²SCAN+rVV10 relaxation (8 atoms, 576 k-points, 5 steps): 11 s on 16 vCPUs (AMD EPYC)"}, {"method": "SCAN", "program": "VASP 6.6.1", "values": {"formation energy": -0.28}, "volume_above_measured_percent": -0.4}, {"method": "r²SCAN+rVV10, corrected for spin–orbit coupling", "program": "our DFT code", "structure_from": "r²SCAN+rVV10", "spin_orbit_shift_from": {"formation energy": "r²SCAN+rVV10+SOC in our DFT code"}, "values": {"formation energy": -0.368}, "vCPU_hours": 0.053, "longest_run": "Our DFT code, r²SCAN+rVV10+SOC single point with density of states (8 atoms, 243 k-points, 1,944-point k-mesh for the density of states): 12 s on 16 vCPUs (AMD EPYC)"}, {"method": "r²SCAN, corrected for spin–orbit coupling", "program": "our DFT code", "structure_from": "r²SCAN", "spin_orbit_shift_from": {"formation energy": "r²SCAN+SOC in our DFT code"}, "values": {"formation energy": -0.356}, "vCPU_hours": 0.044, "longest_run": "Our DFT code, r²SCAN+SOC single point with density of states (8 atoms, 243 k-points, 1,944-point k-mesh for the density of states): 10 s on 16 vCPUs (AMD EPYC)"}], "hybrid functionals": [{"method": "B3LYP", "program": "our DFT code", "values": {"formation energy": -0.232}, "volume_above_measured_percent": 2.8, "vCPU_hours": 44, "longest_run": "Our DFT code, B3LYP relaxation (8 atoms, 144 k-points, 6 steps): 51 min on 16 vCPUs (AMD EPYC)"}, {"method": "HSE06", "program": "our DFT code", "values": {"formation energy": -0.391}, "volume_above_measured_percent": 0.0, "vCPU_hours": 26, "longest_run": "Our DFT code, HSE06 relaxation (8 atoms, 144 k-points, 5 steps): 49 min on 16 vCPUs (Intel Xeon)"}, {"method": "HSE06+D3", "program": "our DFT code", "values": {"formation energy": -0.452}, "volume_above_measured_percent": -2.9, "vCPU_hours": 23, "longest_run": "Our DFT code, HSE06+D3 relaxation (8 atoms, 144 k-points, 6 steps): 46 min on 16 vCPUs (AMD EPYC)"}, {"method": "HSEsol", "program": "our DFT code", "values": {"formation energy": -0.424}, "volume_above_measured_percent": -1.3, "vCPU_hours": 30, "longest_run": "Our DFT code, HSEsol relaxation (8 atoms, 144 k-points, 6 steps): 46 min on 16 vCPUs (AMD EPYC)"}, {"method": "PBE0", "program": "our DFT code", "values": {"formation energy": -0.387}, "volume_above_measured_percent": 0.0, "vCPU_hours": 34, "longest_run": "Our DFT code, PBE0 relaxation (8 atoms, 144 k-points, 5 steps): 45 min on 16 vCPUs (AMD EPYC)"}, {"method": "r²SCAN0", "program": "our DFT code", "values": {"formation energy": -0.396}, "volume_above_measured_percent": -0.7, "vCPU_hours": 32, "longest_run": "Our DFT code, r²SCAN0 relaxation (8 atoms, 144 k-points, 6 steps): 50 min on 16 vCPUs (AMD EPYC)"}, {"method": "r²SCANh", "program": "our DFT code", "values": {"formation energy": -0.386}, "volume_above_measured_percent": 0.1, "vCPU_hours": 32, "longest_run": "Our DFT code, r²SCANh relaxation (8 atoms, 144 k-points, 5 steps): 47 min on 16 vCPUs (Intel Xeon)"}, {"method": "HSE06, corrected for spin–orbit coupling", "program": "our DFT code", "structure_from": "HSE06", "spin_orbit_shift_from": {"formation energy": "r²SCAN+SOC in our DFT code"}, "values": {"formation energy": -0.368}, "vCPU_hours": 0.027, "longest_run": "Our DFT code, r²SCAN+SOC single point with density of states (8 atoms, 243 k-points, 1,944-point k-mesh for the density of states): 6 s on 16 vCPUs (AMD EPYC)"}]}, "without_a_value": [{"methods": ["PBE+U in our DFT code"], "why": "Our set-up doesn't run it: PBE+U's Hubbard U and elements' energies were fitted to oxides, and don't hold in an alloy."}, {"methods": ["OFR2 in VASP"], "why": "Our set-up doesn't run it."}]}